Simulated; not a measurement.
{"formula": "V2CoAl", "space_group": "I4/mmm", "property": "plasma frequency and Fermi velocity", "method": {"name": "r²SCAN", "program": "The DFT code and BoltzTraP2 26.3.1", "known_error": "In our tests on 28 metals, its plasma frequencies missed the measured ones by 13% in the median and were mostly too high, most of all in the magnets Fe and FeSn, at 1.7 and 2.6 times the measured."}, "notes": ["BoltzTraP2 interpolated the bands from 1237 irreducible k-points. The sums over the Fermi surface are at 300 K, without spin–orbit coupling. The plasma frequency is Drude's, unscreened. All electrons are taken to have one mean free path λ, which isn't calculated. Correlations that make electrons heavier are left out.", "These are the figures of the magnetic order that is given, and can change much with that order.", "The remaining notes are on the crystal's structure and ground state.", "r²SCAN puts the magnetic metals Cr, Fe and Co too low in energy beside many of their compounds, so one that has been made can seem unstable, most of all where that element is among its competing phases.", "r²SCAN can give a metal moments that are too large, or that the real one lacks, and can choose the wrong order."], "structure": {"cell": {"a": 4.059, "c": 12.262}, "sites": [["V", "4c", 0, 0.5, 0], ["V", "4e", 0, 0, 0.1284], ["Co", "4d", 0, 0.5, 0.25], ["Al", "4e", 0, 0, 0.3597]], "relaxed_in": "r²SCAN", "starting_structure": "a calculated one from the Alexandria database"}, "values": {"plasma_frequency_eV": 2.56, "rms_fermi_velocity_1e5_m_per_s": 2.25, "resistivity_times_mean_free_path_1e-16_ohm_m2": 18.2, "lowest_plasma_frequency_eV": 1.95, "highest_plasma_frequency_eV": 2.82, "resistivity_times_mean_free_path_along_best_axis_1e-16_ohm_m2": 15.4, "resistivity_times_mean_free_path_along_worst_axis_1e-16_ohm_m2": 28.7, "spin_polarisation_of_current_percent": 1}, "ground_state": {"method": "r²SCAN", "program": "dft", "energy_above_hull_meV_per_atom": 55, "magnetic_order": "ferromagnetic"}, "notes_on_the_results": {"notes": ["The plasma frequency is 2.82 eV in the ab plane and 1.95 along c, with a root mean square of 2.56.", "The resistivity times λ is 15.4 × 10⁻¹⁶ Ω m² in the ab plane and 28.7 along c, with a harmonic mean of 18.2.", "The mean plasma frequency is 1.82 eV for the majority spin and 1.80 eV for the minority spin, which add in squares. In these sums the two spins have 0.24 and 0.38 states per eV and atom, with root-mean-square velocities of 2.58 and 2.01 × 10⁵ m/s. With one relaxation time, the current's spin polarisation is 1%, in favour of the majority spin."]}, "run_times": {"this_property": ["r²SCAN single point with band energies, 8 runs (8 atoms, 864 k-points, spin-polarised): from 8 s (bands at 87 k-points) to 37 s (bands at 320 k-points) on 16 vCPUs, summing to 3.6 min.", "BoltzTraP2, band interpolation and Boltzmann transport, 4 runs (8 atoms): from 6 s (11 bands, 87 irreducible k-points) to 13 s (12 bands, 1,237 irreducible k-points) on 4 vCPUs, summing to 32 s.", "Together these used 60 vCPU-minutes."]}}